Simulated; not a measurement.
{"formula": "Bi2SiO5", "space_group": "Pnma", "property": "effective masses", "method": {"name": "r²SCAN without spin–orbit coupling or phonons, as the bare bands' conductivity masses, averaged over each edge's carriers at 300 K", "program": "The DFT code and BoltzTraP2 26.3.1", "known_error": "Without spin–orbit coupling, masses in compounds of Tl, Pb, Bi, Po or At can be far off, and in our tests on two lead chalcogenides were about four times the measured ones or more."}, "notes": ["A carrier's mass is the harmonic mean over directions.", "The distance to the next band is the least at one k-point, among the states within 0.1 eV of the edge.", "Spin–orbit coupling on its heavy atoms can change the masses markedly.", "Values are capped at 50 mₑ. A heavier mass is only rough, and the interpolation's noise can make it far too light.", "Coordinates of k are in the reciprocal axes of the conventional cell.", "The remaining notes are on the crystal's structure and ground state.", "With spin–orbit coupling a gap in r²SCAN is usually too narrow, so it needn't be nearer the real one than the gap without."], "values": {"electron_mass_mₑ": 1.2, "electron_masses_by_direction_mₑ": {"along c": 1.1, "along a": 1.2, "along b": 1.3}, "electron_density_of_states_mass_mₑ": 1.2, "effective_density_of_conduction_states_at_300_K_per_cm3": 3.3e+19, "conduction_bottom_at": "Γ", "distance_to_the_next_conduction_band_eV": 0.06, "hole_mass_mₑ": 1.5, "hole_masses_by_direction_mₑ": {"along b": 0.54, "along a": 6.2, "along c": "over 50"}, "hole_density_of_states_mass_mₑ": 5.2, "effective_density_of_valence_states_at_300_K_per_cm3": 3e+20, "valence_top_at": "zone-boundary point k = (0, 0.5, 0)", "distance_to_the_next_valence_band_eV": 0.0}, "structure": {"cell": {"a": 10.914, "b": 3.851, "c": 10.953}, "sites": [["Bi", "4c", 0.0578, 0.25, 0.2118], ["Bi", "4c", 0.1482, 0.25, 0.5381], ["Si", "4c", 0.2168, 0.25, 0.8484], ["O", "4c", 0.0049, 0.25, 0.3971], ["O", "4c", 0.0757, 0.25, 0.8016], ["O", "4c", 0.2492, 0.25, -0.003], ["O", "4c", 0.2647, 0.25, 0.359], ["O", "4c", 0.3243, 0.25, 0.7414]], "relaxed_in": "r²SCAN", "starting_structure": "a calculated one from the Materials Project"}, "ground_state": {"method": "r²SCAN", "program": "dft", "energy_above_hull_meV_per_atom": 115, "magnetic_order": "none"}, "notes_on_the_results": {"notes": ["Holes, whose edge lies at the zone-boundary point k = (0, 0.5, 0): 0.54 mₑ along b, 6.24 along a and 140 along c, with a harmonic mean of 1.50. Their density-of-states mass, with all bands and valleys, is 5.25 mₑ. Two bands meet at the edge, to within 5 meV.", "The remaining notes are on the crystal's structure and ground state.", "Another structure of this formula, one from the Materials Project in space group Cmc2_1, lies 104 meV per atom below the crystal.", "Without spin–orbit coupling, a wide gap in r²SCAN of an oxide of Bi is typically within about 10% of the measured edge of absorption."]}, "run_times": {"this_property": ["r²SCAN single point with band energies, 6 runs (32 atoms, 24 k-points): from 12 s (bands at 21 k-points) to 52 s (bands at 320 k-points) on 16 vCPUs (AMD EPYC), summing to 3.4 min.", "r²SCAN single point with band energies (32 atoms, 24 k-points, bands at 1 k-point): 19 s on 4 vCPUs (AMD EPYC).", "BoltzTraP2, band interpolation and Boltzmann transport (32 atoms, 8 bands, 420 irreducible k-points): 10 s on 4 vCPUs (AMD EPYC).", "Together these used 56 vCPU-minutes."]}}